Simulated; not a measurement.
{"step": "cyclo[C(CH3)(SiI2)CHCHCHCH]* → (MeCp)* + SiI2*", "abbreviations": {"MeCp": "methylcyclopentadienyl, C6H7"}, "face": "ZrSi₂(021)", "about": "Part of a network of reactions for the thermal atomic layer deposition of ZrSi2 on itself. The slab was cut from the crystal at rev-vdW-DF2's lattice (a = 3.698, b = 14.789, c = 3.674 Å), and is 8.9 Å thick, with its lowest 56% of atoms held and Si outermost. In rev-vdW-DF2 it had the lowest surface energy, by only 2.8%, of 36 endings of 9 low-index faces that aren't polar, each in its smallest cell, at chemical potentials midway between those of the film's equilibria with its two neighbouring solids. In rev-vdW-DF2's tests of this slab with Cl, CO and an adatom, a finer k-mesh than the energies' moved an energy of adsorption by up to 0.02 eV (1.3%), a wider cell (where the site was the same) by 0.03 eV (2.3%), and more held layers by 0.10 eV (7.1%), where the percentages are of those energies' mean size. By rev-vdW-DF2's static energies this ending would take up more Si even at the film's Si-poor limit, so a lone fragment here binds to a face that would probably be partly covered.", "method": "Plane-wave PAW DFT in our DFT code. rev-vdW-DF2 made the structures and vibrations, from starts that learned potentials proposed, and r²SCAN+rVV10, optB88-vdW and RPBE are single points on those structures. optB88-vdW is close kin to rev-vdW-DF2, so their agreement shows little, and RPBE has no dispersion, so it binds large fragments too weakly. A star marks what is adsorbed. Each fragment is alone in its cell on a clean face, where a film that grows is crowded and rough. Energies are electronic, with no zero-point energy unless they say so. The slab is Zr18Si36, with its lowest 30 atoms held, in a cell of 0.92 nm² by 27.5 Å, with a dipole correction. Its k-mesh is 2×2 shifted for structures and 3×3 for energies, which are extrapolated from a Gaussian smearing of 0.2 eV. Each energy had a search for lower electronic states. rev-vdW-DF2's also tested for a magnet, and the other methods have spin only where it found one. Wavenumbers are with the slab held still, so by the reduced mass the stretch of a bond to one of its atoms is too low, by up to about half where that atom is much the lighter. Reactants and products are each at their lowest found, and apart, from runs that aren't among those timed here. Atoms count as bonded within 1.22 times the sum of their covalent radii plus 0.1 Å, and hollows of different stacking aren't told apart.", "search": "The learned potential PET-MAD began 18 scans and 40 guesses with the bonds half made, and refined the lowest, which it also tried at 24 other places. Another learned potential climbed from 32 copies of the lowest tops. DFT tried 2 of the lowest paths, and a lower one may exist. Moves between sites and conformers are taken to be faster than the step. One calculator jumped between all these structures, which is the likely cause of any warning on its trajectory's energy.", "known_errors": ["Against 15 barriers of small molecules on Ru, Rh, Ir and NiAl, derived from measurements (three are those of functionals that match molecular beams, one of them RPBE), the mean absolute error was 0.41 eV (46% of the mean size) in rev-vdW-DF2, 0.50 (55%) in r²SCAN+rVV10, 0.35 (39%) in optB88-vdW and 0.16 (18%) in RPBE. On average rev-vdW-DF2 put the 7 from the gas 0.56 eV (77%) too low, the 5 splittings on the surface 0.29 eV (31%) too low and the 3 recombinations 0.28 eV (22%) too high. In rev-vdW-DF2, 29 differences between them of over 0.2 eV (0.87 on average) were 58% off, and 86% had the right sign. So rev-vdW-DF2 missed our pass mark (0.2 eV and 25%, with differences under 50% off and 85% right in sign). RPBE met it. Trends between faces are barely tested. No measured case had a halogen, a precursor or a large ligand, or was on Mo or a silicide.", "A random 162 steps were searched again on PET-MAD alone, about three times as hard and from another seed. In rev-vdW-DF2 its top was over 0.1 eV lower (about 14% of a typical barrier) in 24, and that much higher in 11. Only 10 of the lower ones were converged saddles that lead to the products, and those were at most 0.5 eV lower.", "As a test of the program alone, VASP made r²SCAN+rVV10 single points on the same structures for 1099 steps of smaller fragments without spin. Its barriers differed from our DFT code's by a mean 0.004 eV (0.6% of their mean size), and by at most 0.03."], "outcome": "The top is a saddle that was converged on DFT's forces, with a negative curvature along its mode. DFT relaxations from its two sides gave the structures before and after it. Those could stop at 0.05 eV/Å, so either may be a shelf and no true minimum.", "top_above_the_reactants_eV": {"rev-vdW-DF2": 0.33, "r²SCAN+rVV10": 0.42, "optB88-vdW": 0.25, "RPBE": 0.12, "range": "0.30 eV, 107% of their mean size (0.17 eV without RPBE)"}, "reaction_energy_eV": {"rev-vdW-DF2": -0.76, "r²SCAN+rVV10": -0.82, "optB88-vdW": -0.75, "RPBE": -1.19, "range": "0.44 eV, 50% of their mean size (0.07 eV without RPBE)", "signs": "agree"}, "rates": {"about": "By transition-state theory, at kT/h over the highest in free energy of the top and the two sides, with no tunnelling, diffusion or count of equivalent paths. Where two fragments meet, a constant is per site, and is to be multiplied by both coverages. The adsorbate's atoms vibrate harmonically on a rigid slab, with imaginary modes and those under 50 cm⁻¹ raised to that, which understates the entropy of what is loosely bound.", "°C": [200, 300, 400], "forward": {"rev-vdW-DF2_zero_point_change_to_the_top_eV": -0.07, "rev-vdW-DF2_prefactor_over_the_top_at_300_°C_per_s": "8.2e+13", "log10_rate_constant_per_s": {"rev-vdW-DF2": [11.0, 11.6, 12.0], "r²SCAN+rVV10": [10.1, 10.8, 11.4], "optB88-vdW": [11.8, 12.3, 12.6], "RPBE": [13.0, 13.1, 13.1], "range": [2.9, 2.3, 1.7], "range_without_RPBE": [1.7, 1.5, 1.2]}}, "backward": {"rev-vdW-DF2_zero_point_change_to_the_top_eV": -0.05, "rev-vdW-DF2_prefactor_over_the_top_at_300_°C_per_s": "3.5e+12", "log10_rate_constant_per_s": {"rev-vdW-DF2": [1.4, 3.4, 4.7], "r²SCAN+rVV10": [-0.1, 2.1, 3.7], "optB88-vdW": [2.4, 4.2, 5.5], "RPBE": [-1.2, 1.1, 2.7], "range": [3.6, 3.1, 2.8], "range_without_RPBE": [2.5, 2.1, 1.8]}}}, "in_rev-vdW-DF2": {"apart": {"cyclo[C(CH3)(SiI2)CHCHCHCH]*": "Si to 1 Si; I to 1 Zr; C to 1 Zr (×3); C to 1 Si", "(MeCp)*": "C to 1 Zr; C to 1 Si", "SiI2*": "Si to 2 Si and 1 Zr; I to 1 Zr"}, "along_the_path": {"before": {"eV_against_the_top_on_the_structures_mesh": -0.25, "parting_C5–Si6_Å": 2.01, "bonded": "Si to 1 Si; I to 1 Zr; C to 1 Zr; H to 1 Zr; C to 1 Si"}, "top": {"eV_against_the_top_on_the_structures_mesh": 0.0, "parting_C5–Si6_Å": 2.55, "bonded": "Si to 1 Si; I to 1 Zr; C to 1 Zr; C to 1 Si"}, "after": {"eV_against_the_top_on_the_structures_mesh": -0.29, "parting_C5–Si6_Å": 3.19, "bonded": "Si to 1 Si; I to 1 Zr (×2); C to 1 Zr; C to 1 Si"}}, "at_the_top": {"bonds_to_the_slab_Å": {"Si6–Si(s)": [2.34], "I8–Zr(s)": [3.13], "C13–Zr(s)": [2.63], "C15–Si(s)": [1.96]}, "own_bonds_Å": {"C1–C5": 1.5, "Si6–I7": 2.57, "Si6–I8": 2.62, "C5–C9": 1.41, "C9–C11": 1.41, "C11–C13": 1.39, "C5–C15": 1.5, "C13–C15": 1.5}, "bader_charge_e": -0.99, "bader_charges_e": {"C1": 0.03, "C5": -0.08, "Si6": 0.61, "I7": -0.44, "I8": -0.43, "C9": -0.04, "C11": -0.02, "C13": -0.24, "C15": -0.58}, "work_function_eV": {"clean": 4.95, "with_it": 4.45}, "d_band_centre_of_the_bonded_atoms_when_clean_eV": 1.31, "largest_move_of_a_slab_atom_Å": 0.27, "wavenumbers_cm-1": "145i 22 27 38 51 55 69 79 91 142 161 179 202 231 255 267 317 362 531 580 612 686 788 806 868 899 937 956 969 1006 1046 1053 1127 1203 1236 1331 1361 1378 1420 1426 1455 2858 2873 2913 2968 3020 3095 3110", "structure_Å": "C1 0.00 0.00 3.17; H2 0.75 0.70 3.58; H3 -0.35 -0.65 3.98; H4 0.52 -0.63 2.42; C5 -1.13 0.79 2.56; Si6 -2.41 -1.19 1.58; I7 -2.03 -3.29 3.01; I8 -4.92 -0.65 2.13; C9 -2.24 1.28 3.27; H10 -2.60 0.86 4.21; C11 -2.83 2.35 2.57; H12 -3.73 2.89 2.88; C13 -2.08 2.64 1.43; H14 -2.03 3.66 1.01; C15 -0.89 1.74 1.42; H16 0.06 2.29 1.61; Si(s) -2.85 -1.84 -0.62; Zr(s) -5.17 -0.26 -0.97; Zr(s) -3.10 2.86 -0.98; Si(s) -0.73 1.22 -0.46"}}, "run_times": ["a search for a fragment's poses with the learned potential PET-MAD (70 atoms): 589 s on 16 vCPUs (AMD EPYC).", "a search for a step's saddles with the learned potential PET-MAD (70 atoms): 1,380 s on 16 vCPUs (AMD EPYC).", "rev-vdW-DF2 search for a saddle and its ends in our DFT code, with the learned potential PET-MAD choosing the steps, 2 runs (70 atoms): 719 to 871 s each on 16 vCPUs (Intel Xeon).", "rev-vdW-DF2 relaxation of a slab in our DFT code (54 atoms): 18 s on 16 vCPUs (AMD EPYC).", "rev-vdW-DF2 single point on a slab in our DFT code, with a search for lower electronic states, 3 runs (54 to 70 atoms): 10 to 330 s each on 16 vCPUs (AMD EPYC, Intel Xeon).", "r²SCAN+rVV10 single point on a slab in our DFT code, with a search for lower electronic states, 2 runs (54 to 70 atoms): 105 to 227 s each on 16 vCPUs (Intel Xeon).", "optB88-vdW single point on a slab in our DFT code, with a search for lower electronic states, 2 runs (54 to 70 atoms): 75 to 87 s each on 16 vCPUs (Intel Xeon).", "RPBE single point on a slab in our DFT code, with a search for lower electronic states, 2 runs (54 to 70 atoms): 40 to 42 s each on 16 vCPUs (Intel Xeon).", "searches for saddles and their ends with a learned potential, and not DFT (70 atoms): 23 s on one shared H100.", "rev-vdW-DF2 force constants of an adsorbate by finite differences in our DFT code, 3 runs (70 atoms): 316 to 754 s each on 16 vCPUs (AMD EPYC, Intel Xeon)."]}